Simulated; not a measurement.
{"formula": "Y4NiTe2Se", "space_group": "P2/m", "property": "plasma frequency and Fermi velocity", "method": {"name": "r²SCAN+rVV10", "program": "The DFT code and BoltzTraP2 26.3.1", "known_error": "In our tests on 28 metals, its plasma frequencies missed the measured ones by 13% in the median and were mostly too high, most of all in the magnets Fe and FeSn, at 1.7 and 2.6 times the measured."}, "notes": ["BoltzTraP2 interpolated the bands from 2006 irreducible k-points. The sums over the Fermi surface are at 300 K, without spin–orbit coupling. The plasma frequency is Drude's, unscreened. All electrons are taken to have one mean free path λ, which isn't calculated. Correlations that make electrons heavier are left out."], "values": {"plasma_frequency_eV": 2.32, "rms_fermi_velocity_1e5_m_per_s": 3.31, "resistivity_times_mean_free_path_1e-16_ohm_m2": 32.0, "lowest_plasma_frequency_eV": 1.95, "highest_plasma_frequency_eV": 2.55, "resistivity_times_mean_free_path_along_best_axis_1e-16_ohm_m2": 27.5, "resistivity_times_mean_free_path_along_worst_axis_1e-16_ohm_m2": 42.7}, "structure": {"cell": {"a": 7.327, "b": 4.052, "c": 7.42, "beta": 108.48}, "sites": [["Y", "2m", 0.2477, 0, 0.7788], ["Y", "2n", 0.215, 0.5, 0.2047], ["Ni", "1a", 0, 0, 0], ["Te", "1f", 0, 0.5, 0.5], ["Te", "1g", 0.5, 0, 0.5], ["Se", "1e", 0.5, 0.5, 0]], "relaxed_in": "r²SCAN+rVV10", "starting_structure": "a calculated one from the Alexandria database"}, "ground_state": {"method": "r²SCAN+rVV10", "program": "dft", "energy_above_hull_meV_per_atom": 47, "magnetic_order": "none"}, "notes_on_the_results": {"notes": ["The plasma frequency is 2.55 eV at 7° from [101], 2.43 along b and 1.95 at 8° from [10−1], with a root mean square of 2.32. On their own k-mesh, these sums have 0.49 states per eV and atom at the Fermi level.", "The resistivity times λ is 27.5 × 10⁻¹⁶ Ω m² at 7° from [101], 29.4 along b and 42.7 at 7° from [10−1], with a harmonic mean of 32.0."]}, "run_times": {"this_property": ["r²SCAN+rVV10 single point with band energies, 7 runs (8 atoms, 240 k-points): from 11 s (bands at 104 k-points) to 40 s (bands at 2,006 k-points) on 16 vCPUs (AMD EPYC), summing to 2.1 min.", "BoltzTraP2, band interpolation and Boltzmann transport, 4 runs (8 atoms, 4 bands): from 3 s (104 irreducible k-points) to 19 s (2,006 irreducible k-points) on 4 vCPUs (AMD EPYC), summing to 30 s.", "Together these used 36 vCPU-minutes."]}}